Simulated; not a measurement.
{"series": "Core levels after adsorption of oxidants on bare Ge(100), with buckled dimers (p(2×2))", "what_changes": "the oxidant", "about": "These values are gathered from the members' own records, and the series may have further members that aren't given here. A pair of members is compared in the methods that have both. The methods disagree on it if two put it in opposite orders, each by more than any stated margin, and it's otherwise too close to tell if one is within that margin. Signs are counted likewise. A percentage is null where the mean size is within the margin. Agreement between methods doesn't show that they're right.", "quantities": [{"quantity": "O 1s binding energy from the clean face's vacuum level, in eV", "methods_and_checks": ["Plane-wave PAW DFT in VASP 6.6.1, as the difference of total energies with and without a core hole, corrected on a surface for the hole's periodic images. Each functional takes the same structure, which r²SCAN+rVV10 in our DFT code relaxed, mostly from a learned potential's proposal. Each element's binding energies are tied to one measured line, so the functionals' agreement on their size shows little, and it's their changes between members that test them. The runs have a frozen core, and on our test molecules r²SCAN's 2p shifts of Al, Si, P and S were on average 6 to 7% larger than all-electron PySCF's, by up to 0.6 eV, and some metals' were off by as large a share or more. A small shift whose initial- and final-state parts nearly cancel can be off by a larger one. A member with unlike atoms of an element gives the sort that its note names. Unless the quantity names an element, that atom can be of another element from one member to the next, as the one that binds comes first. Outside metals each face has its own zero, its vacuum level, so a change of binding energy between faces includes that of their potentials, and spectra wouldn't show it as it stands. Members can differ in their site and coverage, and their own records have the known errors."], "members": [{"member": "H2O", "note": "1s of O in H2O, bonded to 2 H, and to Ge of the surface", "r²SCAN": 539.1, "HSE06": 539.06, "PBEsol": 538.91}, {"member": "O2", "note": "1s of O in O2, bonded to O, and to Ge of the surface; its own record has a doubt. Its energy was slow to settle, probably as electrons drifted into a level that the hole pulls down, so every functional's value may include some or all of that transfer.", "r²SCAN": 535.71, "HSE06": 535.65, "PBEsol": 535.89}, {"member": "O3", "note": "1s of O in O3, bonded to O, and to Ge of the surface; its own record has a doubt. Its energy was slow to settle, probably as electrons drifted into a level that the hole pulls down, so every functional's value may include some or all of that transfer.", "r²SCAN": 536.05, "HSE06": 536.07, "PBEsol": 536.12}], "agreement": {"margin": 0.1, "all methods": {"on_each_member's_sign": {"agree": 3, "disagree": 0}, "on_each_pair's_order": {"agree": 3, "disagree": 0}}, "HSE06 against r²SCAN": {"on_each_member's_sign": {"agree": 3, "disagree": 0}, "on_each_pair's_order": {"agree": 3, "disagree": 0}, "mean_difference": -0.0267, "mean_absolute_difference_as_percent_of_the_mean_size": 0.0, "mean_absolute_difference_in_changes_between_members_as_percent_of_their_mean_size": 2.4}, "PBEsol against r²SCAN": {"on_each_member's_sign": {"agree": 3, "disagree": 0}, "on_each_pair's_order": {"agree": 3, "disagree": 0}, "mean_difference": 0.02, "mean_absolute_difference_as_percent_of_the_mean_size": 0.0, "mean_absolute_difference_in_changes_between_members_as_percent_of_their_mean_size": 10.9}}}, {"quantity": "shift of the named atom's line from the free molecule's, in eV", "methods_and_checks": ["Plane-wave PAW DFT in VASP 6.6.1, as the difference of total energies with and without a core hole, corrected on a surface for the hole's periodic images. Each functional takes the same structure, which r²SCAN+rVV10 in our DFT code relaxed, mostly from a learned potential's proposal. Each element's binding energies are tied to one measured line, so the functionals' agreement on their size shows little, and it's their changes between members that test them. The runs have a frozen core, and on our test molecules r²SCAN's 2p shifts of Al, Si, P and S were on average 6 to 7% larger than all-electron PySCF's, by up to 0.6 eV, and some metals' were off by as large a share or more. A small shift whose initial- and final-state parts nearly cancel can be off by a larger one. A member with unlike atoms of an element gives the sort that its note names. Unless the quantity names an element, that atom can be of another element from one member to the next, as the one that binds comes first. Outside metals each face has its own zero, its vacuum level, so a change of binding energy between faces includes that of their potentials, and spectra wouldn't show it as it stands. Members can differ in their site and coverage, and their own records have the known errors."], "members": [{"member": "H2O", "note": "1s of O in H2O, bonded to 2 H, and to Ge of the surface; counted from free H2O's O bonded to 2 H", "r²SCAN": -0.8, "HSE06": -0.84, "PBEsol": -0.99}, {"member": "O3", "note": "1s of O in O3, bonded to O, and to Ge of the surface; counted from free O3's O bonded to O; its own record has a doubt. Its energy was slow to settle, probably as electrons drifted into a level that the hole pulls down, so every functional's value may include some or all of that transfer.", "r²SCAN": -5.7, "HSE06": -5.69, "PBEsol": -5.65}], "agreement": {"margin": 0.1, "all methods": {"on_each_member's_sign": {"agree": 2, "disagree": 0}, "on_each_pair's_order": {"agree": 1, "disagree": 0}}, "HSE06 against r²SCAN": {"on_each_member's_sign": {"agree": 2, "disagree": 0}, "on_each_pair's_order": {"agree": 1, "disagree": 0}, "mean_difference": -0.015, "mean_absolute_difference_as_percent_of_the_mean_size": 0.8, "mean_absolute_difference_in_changes_between_members_as_percent_of_their_mean_size": 1.0}, "PBEsol against r²SCAN": {"on_each_member's_sign": {"agree": 2, "disagree": 0}, "on_each_pair's_order": {"agree": 1, "disagree": 0}, "mean_difference": -0.07, "mean_absolute_difference_as_percent_of_the_mean_size": 3.7, "mean_absolute_difference_in_changes_between_members_as_percent_of_their_mean_size": 4.9}}}, {"quantity": "shift from the substrate's own line, of a surface atom that the species has changed, in eV", "methods_and_checks": ["Plane-wave PAW DFT in VASP 6.6.1, as the difference of total energies with and without a core hole, corrected on a surface for the hole's periodic images. Each functional takes the same structure, which r²SCAN+rVV10 in our DFT code relaxed, mostly from a learned potential's proposal. Each element's binding energies are tied to one measured line, so the functionals' agreement on their size shows little, and it's their changes between members that test them. The runs have a frozen core, and on our test molecules r²SCAN's 2p shifts of Al, Si, P and S were on average 6 to 7% larger than all-electron PySCF's, by up to 0.6 eV, and some metals' were off by as large a share or more. A small shift whose initial- and final-state parts nearly cancel can be off by a larger one. A member with unlike atoms of an element gives the sort that its note names. Unless the quantity names an element, that atom can be of another element from one member to the next, as the one that binds comes first. Outside metals each face has its own zero, its vacuum level, so a change of binding energy between faces includes that of their potentials, and spectra wouldn't show it as it stands. Members can differ in their site and coverage, and their own records have the known errors."], "members": [{"member": "H2O", "note": "3d5/2 of surface Ge bonded to 3 Ge, and to O of the species", "r²SCAN": 0.49, "HSE06": 0.56, "PBEsol": 0.43}, {"member": "O2", "note": "3d5/2 of surface Ge bonded to 3 Ge, and to O of the species", "r²SCAN": 0.09, "HSE06": 0.11, "PBEsol": 0.09}, {"member": "O3", "note": "3d5/2 of surface Ge bonded to 3 Ge, and to O of the species", "r²SCAN": 0.19, "HSE06": 0.22, "PBEsol": 0.18}], "agreement": {"margin": 0.1, "all methods": {"on_each_member's_sign": {"agree": 2, "disagree": 0, "too_close_to_tell": 1}, "on_each_pair's_order": {"agree": 2, "disagree": 0, "too_close_to_tell": 1}}, "HSE06 against r²SCAN": {"on_each_member's_sign": {"agree": 2, "disagree": 0, "too_close_to_tell": 1}, "on_each_pair's_order": {"agree": 2, "disagree": 0, "too_close_to_tell": 1}, "mean_difference": 0.04, "mean_absolute_difference_as_percent_of_the_mean_size": 15.6, "mean_absolute_difference_in_changes_between_members_as_percent_of_their_mean_size": 12.5}, "PBEsol against r²SCAN": {"on_each_member's_sign": {"agree": 2, "disagree": 0, "too_close_to_tell": 1}, "on_each_pair's_order": {"agree": 2, "disagree": 0, "too_close_to_tell": 1}, "mean_difference": -0.0233, "mean_absolute_difference_as_percent_of_the_mean_size": 9.1, "mean_absolute_difference_in_changes_between_members_as_percent_of_their_mean_size": 15.0}}}]}